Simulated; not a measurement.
{"formula": "La(SeO3)F", "space_group": "P2_1/c", "property": "spin–orbit splittings at the band edges", "method": {"name": "r²SCAN with spin–orbit coupling", "program": "dft", "known_error": "In our tests on 11 semiconductors with no atom heavier than tellurium, r²SCAN's split-off energies were typically 5% under the measured ones (in Carrier and Wei, arXiv:cond-mat/0403409), while its gaps are usually too narrow, and its spin splittings have had only one test against measurement (Sakano et al., arXiv:1205.3005)."}, "notes": ["The bands, and so the gap, were made self-consistent with spin–orbit coupling, with no atom moved.", "The crystal has an inversion, which with time reversal keeps every level twofold, so no band's spins are split.", "Coordinates of k are in the reciprocal axes of the conventional cell.", "The remaining notes are on the crystal's structure and ground state.", "The gap in r²SCAN is typically 20 to 30% too narrow, by our tests."], "caution": "The crystal's structure or ground state is in some doubt; see the notes after the results.", "structure": {"cell": {"a": 18.162, "b": 7.155, "c": 8.483, "beta": 96.87}, "sites": [["La", "4e", 0.046, 0.1736, 0.2004], ["La", "4e", 0.1535, 0.6689, 0.1188], ["La", "4e", 0.4506, 0.6804, 0.1865], ["Se", "4e", 0.196, 0.1744, 0.9765], ["Se", "4e", 0.3024, 0.5962, 0.9082], ["Se", "4e", 0.4004, 0.1792, 0.0212], ["O", "4e", 0.1358, 0.141, 0.4736], ["O", "4e", 0.1532, 0.0184, 0.0892], ["O", "4e", 0.1691, 0.1106, 0.7879], ["O", "4e", 0.2298, 0.7466, 0.8769], ["O", "4e", 0.3026, 0.5696, 0.1068], ["O", "4e", 0.3791, 0.735, 0.9124], ["O", "4e", 0.4225, 0.034, 0.1789], ["O", "4e", 0.4401, 0.0879, 0.8688], ["O", "4e", 0.4665, 0.1493, 0.5649], ["F", "4e", 0.0028, 0.648, 0.5818], ["F", "4e", 0.0361, 0.5051, 0.1506], ["F", "4e", 0.0848, 0.7101, 0.8465]], "relaxed_in": "r²SCAN", "starting_structure": "a calculated one from the Materials Project"}, "values": {"r²SCAN_gap_without_the_coupling_eV": 4.32, "r²SCAN_gap_with_the_coupling_eV": 4.32, "valence_top_at": "Γ", "conduction_bottom_at": "zone-boundary point k = (0.5, 0.5, −0.5)", "valence_spin_splitting_meV": 0, "valence_spin_splitting_coefficient_α_eV_Å": 0, "conduction_spin_splitting_meV": 0, "conduction_spin_splitting_coefficient_α_eV_Å": 0}, "ground_state": {"method": "r²SCAN", "program": "dft", "energy_above_hull_meV_per_atom": 4, "magnetic_order": "none"}, "notes_on_the_results": {"notes": ["Without the coupling, neither edge is a threefold level that lies clear of the other bands, so no split-off energy is given.", "The remaining notes are on the crystal's structure and ground state.", "Learned potentials relaxed some other structures of this formula and put them higher, and DFT didn't calculate them, so one may still be lower."]}, "run_times": {"this_property": ["r²SCAN+SOC single point with band energies (72 atoms, 8 k-points, with a search for the band edges over many further k-points): 1.7 min on 16 vCPUs (AMD EPYC)."]}}